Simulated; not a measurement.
{"formula": "CsLiCl2", "space_group": "C2/c", "property": "lattice thermal conductivity", "of": {"temperature_K": 300}, "method": {"name": "the phonons' Boltzmann equation with three-phonon, four-phonon and isotope scattering, and wave-like tunnelling between branches, on forces from r²SCAN+rVV10", "program": "The DFT code, phono3py 4.13 and FourPhonon 1.3, with our own scripts for the force constants", "known_error": "In our test of r²SCAN near 300 K on 7 crystals with such strongly damped phonons, it was typically a factor of 1.4 from the measured value, and mostly too low."}, "notes": ["The crystal is taken as perfectly ordered, and any mixing of its elements on one kind of site, as in a solid solution, would usually lower the conductivity, and greatly if their masses differ widely.", "The conductivity is a mean over directions, for the perfect lattice as it is at 0 K, whether or not that survives to this temperature.", "The force constants were fitted to the forces in 86 randomly displaced supercells, with Born charges found by perturbation theory with r²SCAN.", "The strongest bonds set the cubic forces' share, which says little of a loosely held atom.", "The carriers' medians are weighted by the heat that each mode carries, and that of the free path needn't be the product of the other two. These medians follow whichever modes still carry the heat, so more scattering can raise them.", "Branches are counted from the lowest at each wavevector.", "The phonons' mesh has 450 wavevectors, and a listed mode's share of the heat is that of all its equivalent wavevectors together. The modes nearest Γ also stand for the longer waves that the mesh misses, so their shares, and those of the lowest frequencies, depend on the mesh.", "Tunnelling between branches is in the conductivity, and is left out of the shares of the heat and of the medians.", "An element's sites are numbered in the order in which the structure lists them.", "Wavevectors q are in the reciprocal axes of the conventional cell. After ≡ comes the shortest equivalent one.", "The remaining notes are on the crystal's structure and ground state.", "The gap of a halide in r²SCAN+rVV10 is typically 25 to 35% too narrow, by our tests."], "caution": "Some of these results are doubtful; see the notes after them.", "structure": {"cell": {"a": 7.164, "b": 13.422, "c": 9.691, "beta": 97.26}, "sites": [["Cs", "8f", 0.2216, 0.0983, 0.4364], ["Li", "8f", 0.2409, 0.1974, 0.8665], ["Cl", "4e", 0, 0.3168, 0.25], ["Cl", "4e", 0, 0.8969, 0.25], ["Cl", "8f", 0.2004, 0.3677, 0.9081]], "relaxed_in": "r²SCAN+rVV10", "starting_structure": "a calculated one from the Materials Project"}, "values": {"conductivity_W_per_m_K": 0.51, "conductivity_by_axis_W_per_m_K": {"a": 0.51, "b": 0.42, "c": 0.62}, "principal_conductivities_W_per_m_K": [0.42, 0.49, 0.62], "isotopically_pure_conductivity_W_per_m_K": 0.52, "conductivity_in_100_nm_grains_W_per_m_K": 0.46, "conductivity_by_axis_within_one_100_nm_grain_W_per_m_K": {"a": 0.47, "b": 0.36, "c": 0.57}, "frequency_below_which_heat_is_carried_in_100_nm_grains_cm-1": {"50%": 28, "90%": 148}, "percent_of_heat_by_the_lowest_three_branches_in_100_nm_grains": 66, "lattice_thermal_diffusivity_mm2_per_s": 0.39, "isochoric_heat_capacity_MJ_per_m3_K": 1.32, "heat_carriers": {"median_free_path_nm": 8.6, "median_speed_km_per_s": 1.5, "median_lifetime_ps": 4.9, "percent_of_heat_capacity_that_carries_half_the_heat": 0.85}, "frequency_below_which_heat_is_carried_cm-1": {"50%": 27, "90%": 139}, "percent_of_heat_by_frequency_cm-1": {"0 to 20": 32, "20 to 40": 39, "40 to 60": 8, "60 to 80": 2, "80 to 100": 3, "100 to 120": 3, "120 to 140": 3, "140 to 160": 3, "160 to 180": 2, "over 180": 5}, "percent_of_heat_by_branch": {"1": 30, "2": 18, "3": 22, "4": 2, "5": 2, "6": 1, "7 to 48": 25}, "modes_that_carry_the_most_heat": [{"branch": 3, "at": "q = (0, 1/5, 0)", "equivalent_wavevectors": 2, "frequency_cm-1": 14, "speed_km_per_s": 2.8, "lifetime_ps": 27, "percent_of_heat": 3.7}, {"branch": 3, "at": "q = (0, 0, 1/5)", "equivalent_wavevectors": 2, "frequency_cm-1": 24, "speed_km_per_s": 3.4, "lifetime_ps": 7.9, "percent_of_heat": 2.3}, {"branch": 3, "at": "q = (1/9, 1/5, 0)", "equivalent_wavevectors": 4, "frequency_cm-1": 20, "speed_km_per_s": 2.7, "lifetime_ps": 9.7, "percent_of_heat": 2.3}, {"branch": 3, "at": "q = (1/9, 0, 0)", "equivalent_wavevectors": 2, "frequency_cm-1": 17, "speed_km_per_s": 3.2, "lifetime_ps": 12, "percent_of_heat": 2.2}, {"branch": 3, "at": "q = (0, 1/5, 1/5)", "equivalent_wavevectors": 4, "frequency_cm-1": 27, "speed_km_per_s": 3.0, "lifetime_ps": 5.9, "percent_of_heat": 2.1}, {"branch": 1, "at": "q = (1/9, 1/5, 0)", "equivalent_wavevectors": 4, "frequency_cm-1": 11, "speed_km_per_s": 1.6, "lifetime_ps": 25, "percent_of_heat": 2.0}, {"branch": 1, "at": "q = (0, 1/5, 0)", "equivalent_wavevectors": 2, "frequency_cm-1": 5, "speed_km_per_s": 1.1, "lifetime_ps": 98, "percent_of_heat": 1.9}, {"branch": 1, "at": "q = (1/9, 1/5, −1/5)", "equivalent_wavevectors": 4, "frequency_cm-1": 16, "speed_km_per_s": 1.8, "lifetime_ps": 14, "percent_of_heat": 1.6}], "heat_capacity_weighted_anharmonic_linewidth_percent_of_frequency": 7.5, "cubic_forces_at_classical_thermal_displacements_percent_of_harmonic": 30, "four_phonon_percent_of_heat_carrying_phonons_scattering": 14, "tunnelling_percent_of_conductivity": 31}, "ground_state": {"method": "r²SCAN+rVV10", "program": "dft", "energy_above_hull_meV_per_atom": 2, "magnetic_order": "none"}, "notes_on_the_results": {"notes": ["The direction of the lowest principal value lies along b.", "The conductivity would be 12% higher without four-phonon scattering, and unchanged in the relaxation-time approximation.", "Our own correction for the longest sound waves, which phono3py's mesh samples poorly, gives 9% of the conductivity.", "The grains' walls are taken to scatter every phonon. The conductivity in grains includes 0.16 W/(m K) of tunnelling, which was calculated again with the walls' scattering added to the modes' widths. The values by axis within one grain include tunnelling.", "Tunnelling isn't calculated again for the mean values without four-phonon scattering and with one isotope of each element, but is held at 0.16 W/(m K).", "By the fitted force constants, the lowest optical mode at Γ is 41 cm⁻¹, moving the atoms mostly along b, with 90% of its kinetic energy on Cs; and the lowest mode of the waves that double the cell, at the zone-boundary point q = (1, 0, 0) ≡ (0, 1, 0), is 20 cm⁻¹, with 66% of its kinetic energy on Cs and 31% on Cl (15% on Cl3). Under 40 cm⁻¹ the fit can be off by tens of cm⁻¹, and can hide a weak instability. A mode can be low because its atoms are heavy, so these shares needn't show which atom is held most loosely.", "At 300 K its phonons are strongly damped. Heat then also shifts their frequencies, which is left out, and can change the value by a third or more.", "A separate calculation of its harmonic spectrum, by frozen waves, found no imaginary mode at its own wavevectors."]}, "run_times": {"this_property": ["Drawing of randomly displaced supercells: 1 s on 4 vCPUs (Intel Xeon).", "r²SCAN+rVV10 single point, 78 runs: from 6 s (80 atoms, 1 k-point) to 17 s (80 atoms, 4 k-points) on 16 vCPUs, summing to 12 min.", "r²SCAN+rVV10 single point, 12 runs: from 10 s to 16 s (both of those: 48 atoms, 2 k-points) on 4 vCPUs (AMD EPYC), summing to 2.8 min.", "r²SCAN DFPT permittivity and Born charges with their ground state (16 atoms, 24 k-points, further k-points of its own for the field's response): 13 s on 16 vCPUs (AMD EPYC).", "phono3py and FourPhonon, phonon Boltzmann transport with three-phonon scattering and randomly sampled four-phonon processes, after a fit of force constants to given forces (16 atoms, 450 three-phonon q-points): 5.3 min on 16 vCPUs (Intel Xeon).", "Together these used 5.0 vCPU-hours."]}}